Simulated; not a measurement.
{"formula": "Hf2ZrAlN", "space_group": "Cmcm", "property": "optical response and colour of a metal", "method": {"name": "r²SCAN", "program": "dft", "known_error": "In our tests on 21 metals, its reflectance near 633 nm missed the measured one by 4 percentage points in the median, but by 19 to 28 in copper, TiN and AuAl₂, and in an earlier test by 38 in VN."}, "notes": ["The spectrum is that of independent particles, without local fields or spin–orbit coupling. The free electrons' damping isn't calculated, but taken as 0.1 eV. The transitions between bands are smeared by 0.1 eV, and their lifetimes, which would smooth peaks and dips, are left out.", "A reflectance is a flat surface's at normal incidence, and the colour is that of its mirror reflection in daylight. They and ε are means over polarisations. The film is free-standing and has that mean ε, and the sunlight is AM1.5G. The sphere is far smaller than the wavelength, and a value for a range is a mean over photon energy.", "The lowest plasmon is taken as the first energy at which ε₁ rises through zero with an ε₂ under 2, or under 5 if that zero is sharp. The strongest peak of energy loss can lie far higher. Over 8 eV ε₁ often grazes zero, so the plasmon can be many eV wide, and another zero could have counted. Its energy hasn't been tested against measurement."], "structure": {"cell": {"a": 3.324, "b": 11.343, "c": 8.96}, "sites": [["Hf", "8f", 0, 0.3716, 0.0405], ["Zr", "4c", 0, 0.0437, 0.25], ["Al", "4c", 0, 0.7491, 0.25], ["N", "4a", 0, 0, 0]], "relaxed_in": "r²SCAN", "starting_structure": "a calculated one, made by putting other elements into a structure from the Materials Project or the Crystallography Open Database and relaxing it with the learned potential PET-OMat"}, "values": {"unscreened_plasma_energy_of_free_electrons_eV": 3.93, "least_unscreened_plasma_energy_over_polarisations_eV": 1.89, "polarisation_of_plasmon_and_onset": "along a", "lowest_plasmon_eV": 17.26, "interband_onset_eV": null, "reflectance_percent": {"450 nm": 46, "550 nm": 48, "633 nm": 48, "650 nm": 48}, "permittivity_at_633_nm": {"ε1": 6.2, "ε2": 18}, "interband_ε2": {"0.5 eV": 29, "0.75 eV": 28, "1 eV": 19, "1.25 eV": 14, "1.5 eV": 15, "2 eV": 18, "3 eV": 12, "5 eV": 7.0}, "colour_CIELAB": {"L*": 75, "a*": 0, "b*": 2, "C*": 2}, "sunlight_absorbed_by_an_opaque_piece_percent": 48, "daylight_through_a_10_nm_film_percent": 26, "width_of_hyperbolic_range_eV": 0.0, "absorption_of_a_small_sphere_in_water_um2_per_um3": {"400 to 700 nm": 16, "700 to 1350 nm": 6.7}, "mean_interband_ε2_from_800_to_2500_nm": 20}, "ground_state": {"method": "r²SCAN", "program": "dft", "energy_above_hull_meV_per_atom": 1, "magnetic_order": "none"}, "notes_on_the_results": {"notes": ["The free electrons' plasma energy is 3.93 eV (5.7 along a, 1.9 along b and 3.2 along c). The plasmon is given for light polarised along a, where the crystal conducts best. That polarisation's ε₁ first rises through zero at 1.77 eV, but with an ε₂ of 12 that is too damped to count as a plasmon. The lowest zero that is sharp, or has little loss, is the plasmon at 17.26 eV.", "Up to 8 eV, the mean ε₂ of the transitions between bands has a local peak of 18 at 2.0 eV. For light polarised along a, the ε₂ of the transitions between bands is already over 1 at 0.3 eV, the lowest energy that is looked at, so no onset is given. A clear window, in which it stays under 1 just above the plasmon, is looked for only where the plasmon lies under 5 eV.", "At 633 nm, depending on the polarisation, it reflects 45% along a, 50% along b and 51% along c, a contrast of 6 points.", "The absorption of a small sphere of it in water has no strong, clear peak between 0.5 and 5 eV, but rises to 55 μm² per μm³ by 5 eV. The sphere's plasmon needs ε₁ near −3.5 and a small ε₂.", "From 3.80 eV to 5.94 eV, ε₁ is negative for one polarisation and positive for another, and that is the widest of several such stretches. But to count as hyperbolic it has to be larger in size than ε₂ in both, and no such range is 0.05 eV wide. Within that stretch it comes nearest at 5.36 eV, where ε is 1.7 + 7.2i along a, −1.3 + 6.8i along b and 2.3 + 7.0i along c."]}, "run_times": {"this_property": ["r²SCAN single point with independent-particle optics (10 atoms, 432 k-points, 216-point k-mesh for the optics, 155 bands, k·p interpolation between the k-points): 2.3 min on 4 vCPUs (AMD EPYC)."]}}